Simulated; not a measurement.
{"formula": "C8H10BaN2O7", "space_group": "C2/c", "property": "surface energy and band edges", "of": {"face": "(1 1 0)", "terminations": ["H (out of CH2N), with H at 0.21 Å, O (out of CHO) at 0.45 Å, C (out of 4 C) at 0.73 Å, CH (out of CH2N) at 1.32 Å, N (out of CHN) at 1.76 Å, O at 1.92 Å, C (out of CH) at 2.19 Å, C (out of CO) at 2.32 Å, BaHO at 2.48 Å and H at 3.03 Å beneath it as cut", "H, with O (out of CO) at 0.32 Å, H (out of CH) at 0.49 Å, H at 0.63 Å, CH (out of CHN) at 0.90 Å, CHO2 at 1.06 Å, HN (out of CH2N) at 1.31 Å, H at 1.48 Å, CHO at 1.70 Å, O at 1.83 Å, 3 C (out of 4 C) at 1.97 Å, O at 2.09 Å, CH (out of CHO) at 2.24 Å, CHN (out of CH2N) at 2.58 Å and CHO2 at 2.87 Å beneath it as cut"]}, "method": {"name": "r²SCAN+rVV10 on a slab", "program": "dft"}, "notes": ["The cut isn't flat, but goes round some atoms.", "The cut breaks 6.5 Ba–O (2.76 to 3.02 Å) bonds per nm², besides 0.8 H···O (1.84 Å) hydrogen bonds, for the two new faces together.", "The slab's two sides differ, so its energy and stress are their means, and any pair of numbers is in the order of the terminations.", "The slab is bare and stoichiometric. A learned potential (PET-OMat) chose its cut.", "The remaining notes are on the crystal's structure and ground state.", "The gap in r²SCAN+rVV10 is typically 20 to 30% too narrow, by our tests."], "caution": "Some of these results are doubtful; see the notes after them.", "structure": {"cell": {"a": 4.565, "b": 13.162, "c": 17.715, "beta": 94.51}, "sites": [["Ba", "4e", 0, 0.075, 0.25], ["C", "8f", 0.0655, 0.4313, 0.1448], ["C", "8f", 0.0865, 0.2077, 0.0594], ["C", "8f", 0.1207, 0.3718, 0.4161], ["C", "8f", 0.2033, 0.3555, 0.9816], ["O", "4e", 0, 0.7257, 0.25], ["O", "8f", 0.0484, 0.1673, 0.3906], ["O", "8f", 0.0433, 0.4873, 0.8334], ["O", "8f", 0.1877, 0.1036, 0.8319], ["N", "8f", 0.0529, 0.3054, 0.0402], ["H", "8f", 0.0429, 0.3856, 0.938], ["H", "8f", 0.07, 0.2265, 0.7897], ["H", "8f", 0.1737, 0.0797, 0.9934], ["H", "8f", 0.2355, 0.4261, 0.4542], ["H", "8f", 0.2158, 0.1721, 0.6115]], "relaxed_in": "r²SCAN+rVV10", "starting_structure": "a measured one from the Crystallography Open Database", "slab": {"atoms": 280, "thickness_A": 21.5, "surface_cell": {"a": 6.97, "b": 17.71, "gamma": 88.5}}}, "values": {"mean_surface_energy_J_per_m2": null, "ionisation_energy_eV": null, "electron_affinity_eV": null}, "ground_state": {"method": "r²SCAN+rVV10", "program": "dft", "energy_above_hull_meV_per_atom": 149, "magnetic_order": "none"}, "notes_on_the_results": {"notes": ["As cut, the slab has an electric field inside, from a polar cut or from charge that passes between its sides, and it wasn't relaxed. Another termination of this face needn't have one. Such a field tilts a slab's levels, and makes its energy depend on its thickness. So its figures are unreliable, and none is given as a value."], "on_the_method": {"known_error": "None applies, since it gives no value."}}, "run_times": {"this_property": ["The learned potential PET-OMat, first guess at the structure, which DFT may not use (56 atoms): 13 s on 4 vCPUs (Intel Xeon).", "The learned potential PET-OMat, screening and relaxations of candidate slabs, 6 runs: from 8 s (at most 128 atoms) to 19 min (at most 128 atoms, 4 faces) on 16 vCPUs, summing to 50 min.", "r²SCAN+rVV10 relaxation in a fixed cell, 6 runs (3 k-points, cell with vacuum): from 60 s (168 atoms, 11 steps) to 5.1 min (280 atoms, 10 steps) on 16 vCPUs, summing to 18 min.", "r²SCAN+rVV10 single point, 17 runs: from 11 s (56 atoms, 36 k-points) to 30 min (280 atoms, 32 k-points, cell with vacuum) on 16 vCPUs, summing to 64 min.", "r²SCAN+rVV10 single point with band energies, 5 runs: from 5 s (56 atoms, 12 k-points, bands at 1 k-point) to 4.0 min (280 atoms, 6 k-points, bands at 11 k-points, cell with vacuum) on 16 vCPUs, summing to 11 min.", "HSE06 single point with band energies (56 atoms, 12 k-points, bands at 3 k-points): 21 s on 16 vCPUs (AMD EPYC).", "HSE06 single point, 3 runs (168 atoms, 2 k-points, cell with vacuum): 1.9 to 2.2 min each on 16 vCPUs, summing to 6.1 min.", "Together these used 40 vCPU-hours.", "These runs were for 5 cuts of its faces together."]}}